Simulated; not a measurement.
{"material": "amorphous SiO₂/largely crystalline HfO₂ with an oxide layer of 50% Be and 50% V", "family": "dipole layers between amorphous silica and largely crystalline hafnia", "design": {"dopant": "V", "codopant": "Be", "share": 50}, "added_cations_1e14_per_cm2": {"Be": 3.63, "V": 3.63}, "method": "Learned potentials made this structure. NEP89 quenched the two films, and PET-MAD relaxed them, and then, with every mass set to 25 u, melted the middle of the stack at 5000 K, held it at 3200 K for 4.5 ps, cooled it to 1400 K in 9 ps and then to 100 K, and relaxed it. r²SCAN at 500 eV (PAW, Γ point, dipole correction) then relaxed it for up to 12 steps, towards 0.12 eV/Å. Atoms tagged 0 stayed where the potentials put them, and those tagged 2 moved as one body. The undoped stacks' and crystalline oxides' values were calculated beforehand in the DFT code, with the same PAW files. A threshold shift is the vacuum step of a blank, which is the same stack with a layer of HfO₂, less this stack's.", "check_against_measurements": "This method missed its check: for six elements, differences between mean shifts were 0.32 V off, where 0.25 was allowed and predicting no change gives 0.44. That supports a large change's direction, and not its size. The other quantities are unchecked. No measured shift was compared for Be. No measured shift was compared for V.", "limits": "There is no silicon channel, gate metal or fixed charge, and the layer was put at the interface by hand. The potentials have no explicit long-range electrostatics. PET-MAD's energies favour large dipoles more than r²SCAN's do, so it probably exaggerates differences between layers. The slab's free faces can set its gap. The melt's height is fixed by an assumed volume for each oxide, which the added thickness mostly repeats.", "note": "This is one small glass. Its step scatters from glass to glass by 0.6 to 1.2 V, depending on the layer, so only the mean of many is a prediction. A state's shares are as the DFT code divides it among the atoms, and another division would give other shares.", "zero_of_the_shifts": "The blank only adds HfO₂ to HfO₂, which should shift nothing, yet its vacuum step lies 0.26 ± 0.05 V from that of the stack with no layer, for an unknown cause. So the zero of these shifts is unsure by about that much, and those from the blank were mostly more negative than the measured ones.", "threshold_shift_of_all_cells_V": {"mean": 0.004, "standard_error": 0.084, "cells": 123, "mean_from_the_stack_with_no_layer": 0.261}, "left_out_of_the_mean_because": "the gap was under 0.2 eV", "r2SCAN": {"vacuum_step_hafnia_less_silica_eV": -3.69, "slab_gap_eV": 0.026, "highest_filled_state_shares": {"Si": 0.04, "O": 0.95, "Hf": 0.0, "V": 0.0, "Be": 0.0}, "lowest_empty_state_shares": {"Si": 0.0, "O": 0.25, "Hf": 0.03, "V": 0.72, "Be": 0.0}, "threshold_shift_V": 2.442, "largest_force_left_eV_per_angstrom": 0.111, "dopants": {"Be": {"effective_coordination_number": 3.34, "oxygen_bond_angstrom": 1.603, "share_of_its_oxygens_on_Si": 0.23, "share_of_its_oxygens_on_Hf": 0.69}, "V": {"effective_coordination_number": 3.72, "oxygen_bond_angstrom": 1.71, "share_of_its_oxygens_on_Si": 0.14, "share_of_its_oxygens_on_Hf": 0.5}}, "Si_O_Si_bridges": 42, "oxygens_on_one_Si": 11, "O_O_bonds": 0}, "structure_from_the_learned_potentials": {"cell_angstrom": [10.5, 10.5, 29.0], "elements": "Si O O O O O O Si O Si O O Si O Si Si O O O O O O O Si O Si Si Si O Si O O Si O Si O O O Si Si O O O O O O Si Si O O O O O O Si Si O O O O O Si Si O O O O Si O Si O Si Hf O O Hf O O Hf Hf Hf O O Hf O O Hf O O O O O O Hf Hf O O Hf O O O O O O O O Hf O O Hf O O Hf Hf O O Hf O O O O O O Hf O Hf O O O Hf O O O Hf Hf Hf Hf O O O O O Hf Hf O O O O O O V O V O O O O V Be Be Be Be O V O O", "tags": "1110101010101110100110010101011000111110100101100001110011010011010000012111122211122211212122121112111211122212212212112221211112122121212122221111111111111111111111", "positions_angstrom": [[6.609, 2.709, 11.095], [2.083, 9.837, 11.932], [1.496, 3.452, 16.147], [4.388, 4.452, 6.256], [3.45, 5.22, 12.68], [7.135, 4.186, 6.188], [2.14, 3.741, 10.985], [8.097, 5.47, 6.564], [4.958, 8.762, 15.983], [2.338, 1.19, 6.0], [6.333, 1.535, 10.003], [5.652, 2.505, 7.633], [4.735, 6.103, 8.584], [4.156, 5.788, 10.085], [0.047, 3.31, 13.2], [0.326, 8.301, 8.625], [6.843, 8.447, 10.942], [5.387, 7.601, 8.233], [7.51, 8.94, 7.167], [5.615, 8.369, 13.346], [5.592, 0.332, 14.241], [2.685, 3.723, 7.968], [7.8, 0.941, 7.757], [0.554, 3.471, 10.517], [9.202, 10.196, 5.611], [4.982, 9.394, 14.417], [0.176, 9.542, 5.943], [1.987, 5.871, 13.087], [9.549, 5.746, 5.863], [3.372, 2.672, 11.234], [8.174, 6.3, 10.545], [5.148, 8.707, 5.971], [6.307, 1.23, 8.405], [0.181, 9.492, 7.557], [2.363, 8.434, 11.204], [4.934, 3.569, 11.291], [9.384, 8.359, 9.486], [3.455, 6.169, 7.677], [8.567, 4.974, 9.728], [5.132, 10.328, 6.228], [6.886, 2.143, 12.55], [1.743, 5.409, 6.028], [5.978, 4.854, 8.47], [0.797, 4.756, 13.013], [0.517, 6.892, 7.835], [3.398, 1.893, 9.812], [4.575, 5.266, 11.527], [0.481, 6.482, 6.261], [0.49, 7.967, 5.475], [2.345, 2.781, 5.542], [3.814, 0.568, 5.682], [4.053, 8.256, 11.182], [1.558, 8.411, 9.75], [10.24, 2.759, 11.701], [2.765, 4.144, 6.398], [6.256, 7.944, 6.903], [7.618, 3.798, 10.436], [5.757, 6.254, 11.975], [8.501, 5.274, 8.139], [3.281, 1.802, 12.543], [6.557, 0.323, 5.565], [7.849, 10.387, 6.496], [5.537, 7.891, 11.792], [1.789, 7.149, 12.099], [1.267, 0.123, 5.37], [0.776, 2.428, 9.331], [5.297, 0.058, 7.853], [2.272, 2.344, 8.713], [1.971, 1.234, 7.584], [5.749, 4.013, 7.079], [7.004, 6.656, 6.284], [8.387, 7.882, 10.678], [9.97, 2.256, 23.194], [2.017, 6.249, 14.662], [9.255, 1.899, 18.08], [10.494, 5.856, 19.351], [1.776, 5.22, 18.629], [3.572, 4.005, 23.621], [2.13, 7.504, 22.099], [4.721, 5.753, 23.187], [1.851, 5.282, 16.405], [2.845, 7.249, 17.114], [2.019, 7.427, 19.952], [9.969, 5.755, 23.203], [5.97, 5.754, 21.602], [6.012, 0.503, 23.568], [0.284, 1.86, 19.319], [10.084, 3.831, 19.493], [8.821, 7.506, 23.63], [9.632, 7.934, 14.933], [8.824, 0.512, 23.629], [1.875, 0.451, 20.069], [8.822, 4.004, 23.624], [4.719, 9.251, 23.193], [1.095, 9.139, 19.367], [0.72, 9.249, 21.618], [6.148, 3.142, 17.78], [5.176, 9.61, 19.657], [4.67, 7.642, 19.828], [0.764, 4.007, 23.567], [7.378, 7.652, 20.056], [2.125, 0.558, 15.766], [8.34, 4.039, 16.294], [3.248, 9.252, 21.805], [6.324, 9.187, 18.143], [5.991, 3.91, 14.968], [6.507, 5.983, 19.407], [8.5, 2.256, 21.805], [0.764, 0.505, 23.568], [7.386, 7.506, 22.096], [9.068, 3.73, 13.792], [3.572, 7.503, 23.62], [9.971, 9.255, 23.205], [3.516, 6.383, 18.765], [8.499, 9.258, 21.818], [3.244, 5.754, 21.804], [8.327, 3.585, 18.228], [0.727, 2.254, 21.612], [4.572, 4.662, 19.522], [7.084, 0.218, 20.003], [0.718, 5.758, 21.616], [3.251, 2.252, 21.811], [6.013, 4.01, 23.568], [5.335, 2.849, 19.646], [3.573, 0.501, 23.624], [8.29, 9.251, 19.177], [1.891, 1.804, 18.111], [8.046, 10.188, 13.585], [8.428, 5.621, 18.702], [7.387, 0.506, 22.101], [9.965, 10.42, 19.43], [8.498, 5.757, 21.815], [6.012, 7.5, 23.564], [2.823, 9.199, 16.365], [7.384, 4.007, 22.096], [2.06, 0.53, 13.569], [4.719, 2.254, 23.2], [9.213, 8.246, 12.063], [5.973, 2.26, 21.617], [0.204, 10.012, 13.693], [0.763, 7.506, 23.577], [5.973, 9.25, 21.611], [2.134, 4.003, 22.095], [2.136, 0.502, 22.097], [3.155, 9.73, 18.321], [3.325, 9.416, 14.332], [4.402, 1.09, 19.405], [8.595, 8.506, 17.272], [4.049, 2.292, 16.235], [7.658, 1.745, 15.068], [4.997, 3.579, 16.388], [0.009, 6.297, 17.104], [7.74, 3.343, 14.852], [3.88, 4.822, 16.799], [5.686, 6.617, 17.732], [10.151, 4.705, 10.026], [9.974, 7.853, 19.455], [9.987, 7.892, 16.589], [2.016, 2.01, 16.498], [6.895, 0.948, 13.685], [5.755, 8.086, 17.168], [2.905, 0.791, 18.85], [0.799, 8.941, 17.153], [9.316, 9.15, 13.542], [0.856, 2.132, 13.885], [7.11, 3.877, 19.975]]}, "structure_after_r2SCAN": {"cell_angstrom": [10.5, 10.5, 29.0], "elements": "Si O O O O O O Si O Si O O Si O Si Si O O O O O O O Si O Si Si Si O Si O O Si O Si O O O Si Si O O O O O O Si Si O O O O O O Si Si O O O O O Si Si O O O O Si O Si O Si Hf O O Hf O O Hf Hf Hf O O Hf O O Hf O O O O O O Hf Hf O O Hf O O O O O O O O Hf O O Hf O O Hf Hf O O Hf O O O O O O Hf O Hf O O O Hf O O O Hf Hf Hf Hf O O O O O Hf Hf O O O O O O V O V O O O O V Be Be Be Be O V O O", "tags": "1110101010101110100110010101011000111110100101100001110011010011010000012111122211122211212122121112111211122212212212112221211112122121212122221111111111111111111111", "positions_angstrom": [[6.667, 2.819, 11.031], [2.171, 10.067, 11.797], [1.592, 3.931, 16.025], [4.388, 4.452, 6.256], [3.519, 5.384, 12.688], [7.135, 4.186, 6.188], [2.218, 3.916, 10.911], [8.097, 5.47, 6.564], [5.035, 9.17, 15.858], [2.338, 1.19, 6.0], [6.354, 1.6, 10.001], [5.652, 2.505, 7.633], [4.735, 6.119, 8.576], [4.227, 5.907, 10.113], [0.14, 3.587, 13.169], [0.326, 8.301, 8.625], [6.886, 8.546, 10.836], [5.387, 7.601, 8.233], [7.51, 8.94, 7.167], [5.652, 8.683, 13.219], [5.676, 0.661, 14.149], [2.685, 3.723, 7.968], [7.8, 0.941, 7.757], [0.638, 3.606, 10.473], [9.202, 10.196, 5.611], [5.046, 9.732, 14.275], [0.176, 9.542, 5.943], [2.085, 6.123, 13.029], [9.549, 5.746, 5.863], [3.45, 2.856, 11.157], [8.226, 6.35, 10.584], [5.148, 8.707, 5.971], [6.307, 1.23, 8.405], [0.181, 9.492, 7.557], [2.432, 8.637, 11.102], [5.01, 3.72, 11.264], [9.41, 8.378, 9.485], [3.413, 6.165, 7.741], [8.631, 5.052, 9.716], [5.132, 10.328, 6.228], [6.998, 2.359, 12.506], [1.743, 5.409, 6.028], [5.978, 4.854, 8.47], [0.889, 5.024, 12.982], [0.517, 6.892, 7.835], [3.44, 1.976, 9.803], [4.657, 5.425, 11.548], [0.481, 6.482, 6.261], [0.49, 7.967, 5.475], [2.345, 2.781, 5.542], [3.814, 0.568, 5.682], [4.113, 8.446, 11.07], [1.583, 8.517, 9.692], [10.354, 2.951, 11.707], [2.765, 4.144, 6.398], [6.256, 7.944, 6.903], [7.7, 3.86, 10.373], [5.795, 6.457, 12.014], [8.501, 5.274, 8.139], [3.343, 2.046, 12.506], [6.557, 0.323, 5.565], [7.849, 10.387, 6.496], [5.57, 8.081, 11.707], [1.895, 7.369, 12.027], [1.267, 0.123, 5.37], [0.805, 2.456, 9.379], [5.297, 0.058, 7.853], [2.272, 2.344, 8.713], [1.971, 1.234, 7.584], [5.749, 4.013, 7.079], [7.004, 6.656, 6.284], [8.414, 7.941, 10.672], [10.036, 2.881, 23.056], [2.114, 6.617, 14.573], [9.345, 2.508, 17.902], [10.605, 6.438, 19.204], [1.925, 5.711, 18.632], [3.638, 4.63, 23.483], [2.196, 8.128, 21.961], [4.787, 6.378, 23.049], [1.959, 5.747, 16.328], [2.917, 7.724, 17.036], [2.064, 8.031, 19.824], [10.034, 6.38, 23.065], [6.036, 6.379, 21.464], [6.078, 1.128, 23.43], [0.367, 2.455, 19.125], [10.168, 4.427, 19.334], [8.886, 8.131, 23.492], [9.693, 8.305, 14.909], [8.89, 1.137, 23.491], [1.962, 1.05, 19.934], [8.887, 4.629, 23.486], [4.785, 9.876, 23.055], [1.168, 9.74, 19.198], [0.786, 9.874, 21.48], [6.251, 3.692, 17.636], [5.224, 10.194, 19.506], [4.743, 8.229, 19.735], [0.829, 4.632, 23.429], [7.455, 8.268, 19.924], [2.251, 0.979, 15.634], [8.408, 4.566, 16.127], [3.314, 9.877, 21.667], [6.361, 9.751, 18.009], [6.078, 4.346, 14.772], [6.609, 6.576, 19.287], [8.565, 2.881, 21.667], [0.83, 1.13, 23.43], [7.451, 8.13, 21.958], [9.133, 4.052, 13.669], [3.638, 8.128, 23.482], [10.037, 9.88, 23.067], [3.602, 6.935, 18.693], [8.564, 9.882, 21.68], [3.31, 6.379, 21.666], [8.408, 4.189, 18.064], [0.793, 2.879, 21.474], [4.682, 5.222, 19.419], [7.145, 0.84, 19.856], [0.784, 6.383, 21.478], [3.317, 2.877, 21.673], [6.079, 4.635, 23.43], [5.438, 3.42, 19.481], [3.639, 1.126, 23.486], [8.358, 9.862, 19.006], [1.944, 2.276, 17.906], [8.108, 10.466, 13.557], [8.498, 6.226, 18.556], [7.452, 1.131, 21.963], [10.044, 11.03, 19.275], [8.563, 6.382, 21.677], [6.078, 8.125, 23.426], [2.926, 9.665, 16.253], [7.449, 4.632, 21.958], [2.091, 0.798, 13.429], [4.785, 2.878, 23.062], [9.19, 8.378, 12.069], [6.039, 2.885, 21.479], [0.252, 10.285, 13.509], [0.828, 8.131, 23.439], [6.039, 9.874, 21.473], [2.2, 4.628, 21.957], [2.201, 1.127, 21.959], [3.26, 10.27, 18.216], [3.384, 9.761, 14.213], [4.458, 1.686, 19.269], [8.651, 9.178, 17.122], [4.171, 2.759, 16.082], [7.723, 2.155, 15.049], [5.099, 4.054, 16.209], [0.157, 6.772, 17.078], [7.816, 3.739, 14.738], [3.992, 5.291, 16.656], [5.749, 7.161, 17.636], [10.227, 4.821, 9.969], [10.039, 8.456, 19.262], [10.051, 8.387, 16.571], [2.046, 2.453, 16.289], [6.998, 1.241, 13.637], [5.861, 8.611, 17.045], [2.984, 1.344, 18.7], [0.911, 9.455, 17.046], [9.361, 9.409, 13.462], [0.914, 2.425, 13.918], [7.206, 4.467, 19.842]]}, "run_times": ["melt and quench of 2 cells with the learned potential PET-MAD, 64 runs (166 atoms): 1,975 to 5,824 s each on 4 vCPUs (AMD EPYC, Intel Xeon).", "r²SCAN relaxation, 127 runs (166 atoms): 112 to 1,187 s each on 16 vCPUs (AMD EPYC, Intel Xeon).", "HSE06 single point, 4 runs (166 atoms): 580 to 856 s each on 16 vCPUs (AMD EPYC, Intel Xeon)."]}